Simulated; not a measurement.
{"material": "amorphous Hf₀.₉La₀.₁O₁.₆₇N₀.₁₉ on GaN", "family": "amorphous insulators on GaN and silicon carbide", "design": {"channel": "GaN", "host": "Hf", "guest": "La", "share": 0.1, "nitrogen": 0.1}, "what": "one periodic stack of amorphous Hf₀.₉La₀.₁O₁.₆₇N₀.₁₉ and GaN(0001), with two interfaces", "formula": "Ga120Hf33La4H18N128O69", "method": "Quenched from the melt with the learned potential PET-MAD, and partly relaxed in r²SCAN with the channel's inner planes held. The barriers use this stack's line-up, HSE06 edges for the channel, and dielectric-dependent PBE0 edges for the vibrating glass. The channel is two mirrored halves, whose backs are capped with hydrogen and face each other across a gap.", "check_against_measurements": {"summary": "Barriers for holes were compared with 18 photoemission values from three groups, mostly of simple oxides on GaN. A change of insulator within one group's values was 0.63 eV off, against 1.03 eV for predicting no change, but among the metal oxides alone it was hardly better than predicting no change. Barriers for electrons failed the same check (1.6 eV off, no better than no change), and oxynitrides, the interface's own dipole and the other properties are unchecked.", "properties": {"barrier for holes": {"bar": "missed, with an error in a change of 0.63 eV, where 0.5 was allowed and predicting no change gives 1.03", "least_change_taken_as_resolved": "0.65 eV"}}, "failed": {"barrier for electrons": "an error in a change of 1.63 eV, against a bar of 0.50 and 1.60 for predicting no change"}}, "known_limit": "Against 12 measured cases on GaN and SiC, ten of this method's conduction edges were within about 0.8 eV, as often high as low. MgO's was about 3 eV too low, and that of an oxide of Al and Ti 1.5 eV too high. So a change in the barrier for electrons between insulators was no better than predicting none.", "caveats": ["By our own rule, a cell is partly crystallised if its cations' strongest Bragg peak is over half a perfect crystal's. Glassy ones have 0.15 to 0.4 of it, and some lie between.", "The hybrid's gaps of these glasses can miss those of real films by about 2 eV either way. Silica's is 9.9 eV against a measured 8.9 (Afanas'ev and Stesmans, 2000), and MgO's barriers on GaN are 2.3 eV for holes and 0.1 for electrons, against a measured 1.2 and 2.8 (Supardan and colleagues, 2019)."], "against_photoemission": "This very pair wasn't compared. In the check's HfO₂ on GaN, the barrier for holes is 0.31 eV above the median of 2 series of measurements (whose values span 1.3 eV). Nitrogen moves the valence edge, and this design may miss by another amount.", "quench_ps": 13.8, "partly_crystallised": false, "strongest_bragg_peak_of_the_cations": 0.313, "barriers_ev": {"electrons": 1.361, "holes": 0.588}, "r2scan_gap_at_one_k_point_ev": 2.127, "largest_force_left_ev_angstrom": 0.12, "structure_from_learned_potential": {"lattice_angstrom": [[9.567, 5.524, 0.0], [-9.567, 5.524, 0.0], [0.0, 0.0, 44.696]], "sites_fractional": [["Ga", 0.995, 0.5015, 0.6248], ["Ga", 0.1651, 0.8372, 0.6267], ["Ga", 0.9959, 0.0037, 0.6259], ["Ga", 0.1633, 0.3388, 0.6265], ["Ga", 0.3295, 0.6691, 0.6284], ["Ga", 0.3301, 0.1715, 0.6276], ["Ga", 0.4974, 0.5045, 0.6284], ["Ga", 0.6612, 0.8398, 0.6275], ["Ga", 0.495, 0.0061, 0.6283], ["Ga", 0.6638, 0.3404, 0.6282], ["Ga", 0.8336, 0.6741, 0.6269], ["Ga", 0.8305, 0.1695, 0.6276], ["N", 0.1645, 0.6688, 0.6131], ["N", 0.3317, 0.0065, 0.6129], ["N", 0.164, 0.1714, 0.6133], ["N", 0.3318, 0.5039, 0.6134], ["N", 0.493, 0.8374, 0.6136], ["N", 0.4964, 0.3382, 0.6135], ["N", 0.6644, 0.6721, 0.6144], ["N", 0.8282, 0.0017, 0.6126], ["N", 0.6635, 0.1727, 0.614], ["N", 0.8299, 0.5055, 0.6127], ["N", 0.9991, 0.8385, 0.6126], ["N", 0.9956, 0.3345, 0.6124], ["Ga", 0.1672, 0.6673, 0.5695], ["Ga", 0.3337, 0.0012, 0.5696], ["Ga", 0.1668, 0.1673, 0.5695], ["Ga", 0.3335, 0.5007, 0.5697], ["Ga", 0.4987, 0.8339, 0.5698], ["Ga", 0.4996, 0.3339, 0.5699], ["Ga", 0.6662, 0.6673, 0.57], ["Ga", 0.8324, 0.0001, 0.5693], ["Ga", 0.666, 0.1674, 0.5701], ["Ga", 0.8323, 0.5004, 0.5693], ["Ga", 0.0001, 0.8338, 0.5692], ["Ga", 0.9992, 0.3328, 0.5691], ["N", 0.0, 0.5, 0.5553], ["N", 0.1667, 0.8333, 0.5553], ["N", 0.0, 0.0, 0.5553], ["N", 0.1667, 0.3333, 0.5553], ["N", 0.3333, 0.6667, 0.5553], ["N", 0.3333, 0.1667, 0.5553], ["N", 0.5, 0.5, 0.5553], ["N", 0.6667, 0.8333, 0.5553], ["N", 0.5, 0.0, 0.5553], ["N", 0.6667, 0.3333, 0.5553], ["N", 0.8333, 0.6667, 0.5553], ["N", 0.8333, 0.1667, 0.5553], ["Ga", 0.0, 0.5, 0.5115], ["Ga", 0.1667, 0.8333, 0.5115], ["Ga", 0.0, 0.0, 0.5115], ["Ga", 0.1667, 0.3333, 0.5115], ["Ga", 0.3333, 0.6667, 0.5115], ["Ga", 0.3333, 0.1667, 0.5115], ["Ga", 0.5, 0.5, 0.5115], ["Ga", 0.6667, 0.8333, 0.5115], ["Ga", 0.5, 0.0, 0.5115], ["Ga", 0.6667, 0.3333, 0.5115], ["Ga", 0.8333, 0.6667, 0.5115], ["Ga", 0.8333, 0.1667, 0.5115], ["N", 0.1667, 0.6667, 0.4972], ["N", 0.3333, 1.0, 0.4972], ["N", 0.1667, 0.1667, 0.4972], ["N", 0.3333, 0.5, 0.4972], ["N", 0.5, 0.8333, 0.4972], ["N", 0.5, 0.3333, 0.4972], ["N", 0.6667, 0.6667, 0.4972], ["N", 0.8333, 1.0, 0.4972], ["N", 0.6667, 0.1667, 0.4972], ["N", 0.8333, 0.5, 0.4972], ["N", 0.0, 0.8333, 0.4972], ["N", 1.0, 0.3333, 0.4972], ["Ga", 0.1667, 0.6667, 0.4534], ["Ga", 0.3333, 1.0, 0.4534], ["Ga", 0.1667, 0.1667, 0.4534], ["Ga", 0.3333, 0.5, 0.4534], ["Ga", 0.5, 0.8333, 0.4534], ["Ga", 0.5, 0.3333, 0.4534], ["Ga", 0.6667, 0.6667, 0.4534], ["Ga", 0.8333, 1.0, 0.4534], ["Ga", 0.6667, 0.1667, 0.4534], ["Ga", 0.8333, 0.5, 0.4534], ["Ga", 0.0, 0.8333, 0.4534], ["Ga", 1.0, 0.3333, 0.4534], ["N", 0.0, 0.5, 0.4391], ["N", 0.1667, 0.8333, 0.4391], ["N", 0.0, 0.0, 0.4391], ["N", 0.1667, 0.3333, 0.4391], ["N", 0.3333, 0.6667, 0.4391], ["N", 0.3333, 0.1667, 0.4391], ["N", 0.5, 0.5, 0.4391], ["N", 0.6667, 0.8333, 0.4391], ["N", 0.5, 0.0, 0.4391], ["N", 0.6667, 0.3333, 0.4391], ["N", 0.8333, 0.6667, 0.4391], ["N", 0.8333, 0.1667, 0.4391], ["Ga", 0.0, 0.5, 0.3953], ["Ga", 0.1667, 0.8333, 0.3953], ["Ga", 0.0, 0.0, 0.3953], ["Ga", 0.1667, 0.3333, 0.3953], ["Ga", 0.3333, 0.6667, 0.3953], ["Ga", 0.3333, 0.1667, 0.3953], ["Ga", 0.5, 0.5, 0.3953], ["Ga", 0.6667, 0.8333, 0.3953], ["Ga", 0.5, 0.0, 0.3953], ["Ga", 0.6667, 0.3333, 0.3953], ["Ga", 0.8333, 0.6667, 0.3953], ["Ga", 0.8333, 0.1667, 0.3953], ["N", 0.1667, 0.6667, 0.381], ["N", 0.3333, 1.0, 0.381], ["N", 0.1667, 0.1667, 0.381], ["N", 0.3333, 0.5, 0.381], ["N", 0.5, 0.8333, 0.381], ["N", 0.5, 0.3333, 0.381], ["N", 0.6667, 0.6667, 0.381], ["N", 0.8333, 1.0, 0.381], ["N", 0.6667, 0.1667, 0.381], ["N", 0.8333, 0.5, 0.381], ["N", 0.0, 0.8333, 0.381], ["N", 1.0, 0.3333, 0.381], ["H", 0.3333, 1.0, 0.3582], ["H", 0.1667, 0.1667, 0.3582], ["H", 0.3333, 0.5, 0.3582], ["H", 0.5, 0.8333, 0.3582], ["H", 0.6667, 0.6667, 0.3582], ["H", 0.6667, 0.1667, 0.3582], ["H", 0.8333, 0.5, 0.3582], ["H", 0.0, 0.8333, 0.3582], ["H", 1.0, 0.3333, 0.3582], ["Ga", 0.0046, 0.5058, 0.0006], ["Ga", 0.1675, 0.8323, 0.003], ["Ga", 0.9945, 0.9949, 0.9997], ["Ga", 0.1638, 0.3312, 0.0002], ["Ga", 0.3332, 0.664, 0.0009], ["Ga", 0.3295, 0.1619, 0.9999], ["Ga", 0.5006, 0.5004, 0.9983], ["Ga", 0.6665, 0.8272, 0.0001], ["Ga", 0.5035, 0.9927, 0.9963], ["Ga", 0.6667, 0.3326, 0.0077], ["Ga", 0.8285, 0.661, 0.9992], ["Ga", 0.8329, 0.1775, 0.9955], ["N", 0.1712, 0.6685, 0.0163], ["N", 0.3404, 0.0014, 0.0134], ["N", 0.1636, 0.1622, 0.0143], ["N", 0.3338, 0.4974, 0.0139], ["N", 0.5006, 0.8308, 0.0144], ["N", 0.4968, 0.3307, 0.0135], ["N", 0.6645, 0.661, 0.0155], ["N", 0.8305, 0.0053, 0.0115], ["N", 0.6637, 0.1628, 0.0133], ["N", 0.8335, 0.4982, 0.0155], ["N", 0.9957, 0.8275, 0.0145], ["N", 0.9985, 0.3341, 0.0137], ["Ga", 0.1677, 0.6668, 0.059], ["Ga", 0.3357, 0.0007, 0.0576], ["Ga", 0.1659, 0.1659, 0.0579], ["Ga", 0.3337, 0.5, 0.0578], ["Ga", 0.5, 0.8332, 0.0578], ["Ga", 0.498, 0.3335, 0.0585], ["Ga", 0.6663, 0.6658, 0.0582], ["Ga", 0.8328, 0.0012, 0.0568], ["Ga", 0.6664, 0.1636, 0.0581], ["Ga", 0.8352, 0.5019, 0.0591], ["Ga", 0.9989, 0.8324, 0.0581], ["Ga", 0.9993, 0.3328, 0.0575], ["N", 0.0, 0.5, 0.0724], ["N", 0.1667, 0.8333, 0.0724], ["N", 0.0, 0.0, 0.0724], ["N", 0.1667, 0.3333, 0.0724], ["N", 0.3333, 0.6667, 0.0724], ["N", 0.3333, 0.1667, 0.0724], ["N", 0.5, 0.5, 0.0724], ["N", 0.6667, 0.8333, 0.0724], ["N", 0.5, 0.0, 0.0724], ["N", 0.6667, 0.3333, 0.0724], ["N", 0.8333, 0.6667, 0.0724], ["N", 0.8333, 0.1667, 0.0724], ["Ga", 0.0, 0.5, 0.1162], ["Ga", 0.1667, 0.8333, 0.1162], ["Ga", 0.0, 0.0, 0.1162], ["Ga", 0.1667, 0.3333, 0.1162], ["Ga", 0.3333, 0.6667, 0.1162], ["Ga", 0.3333, 0.1667, 0.1162], ["Ga", 0.5, 0.5, 0.1162], ["Ga", 0.6667, 0.8333, 0.1162], ["Ga", 0.5, 0.0, 0.1162], ["Ga", 0.6667, 0.3333, 0.1162], ["Ga", 0.8333, 0.6667, 0.1162], ["Ga", 0.8333, 0.1667, 0.1162], ["N", 0.1667, 0.6667, 0.1305], ["N", 0.3333, 1.0, 0.1305], ["N", 0.1667, 0.1667, 0.1305], ["N", 0.3333, 0.5, 0.1305], ["N", 0.5, 0.8333, 0.1305], ["N", 0.5, 0.3333, 0.1305], ["N", 0.6667, 0.6667, 0.1305], ["N", 0.8333, 1.0, 0.1305], ["N", 0.6667, 0.1667, 0.1305], ["N", 0.8333, 0.5, 0.1305], ["N", 0.0, 0.8333, 0.1305], ["N", 1.0, 0.3333, 0.1305], ["Ga", 0.1667, 0.6667, 0.1743], ["Ga", 0.3333, 1.0, 0.1743], ["Ga", 0.1667, 0.1667, 0.1743], ["Ga", 0.3333, 0.5, 0.1743], ["Ga", 0.5, 0.8333, 0.1743], ["Ga", 0.5, 0.3333, 0.1743], ["Ga", 0.6667, 0.6667, 0.1743], ["Ga", 0.8333, 1.0, 0.1743], ["Ga", 0.6667, 0.1667, 0.1743], ["Ga", 0.8333, 0.5, 0.1743], ["Ga", 0.0, 0.8333, 0.1743], ["Ga", 1.0, 0.3333, 0.1743], ["N", 0.0, 0.5, 0.1886], ["N", 0.1667, 0.8333, 0.1886], ["N", 0.0, 0.0, 0.1886], ["N", 0.1667, 0.3333, 0.1886], ["N", 0.3333, 0.6667, 0.1886], ["N", 0.3333, 0.1667, 0.1886], ["N", 0.5, 0.5, 0.1886], ["N", 0.6667, 0.8333, 0.1886], ["N", 0.5, 0.0, 0.1886], ["N", 0.6667, 0.3333, 0.1886], ["N", 0.8333, 0.6667, 0.1886], ["N", 0.8333, 0.1667, 0.1886], ["Ga", 0.0, 0.5, 0.2324], ["Ga", 0.1667, 0.8333, 0.2324], ["Ga", 0.0, 0.0, 0.2324], ["Ga", 0.1667, 0.3333, 0.2324], ["Ga", 0.3333, 0.6667, 0.2324], ["Ga", 0.3333, 0.1667, 0.2324], ["Ga", 0.5, 0.5, 0.2324], ["Ga", 0.6667, 0.8333, 0.2324], ["Ga", 0.5, 0.0, 0.2324], ["Ga", 0.6667, 0.3333, 0.2324], ["Ga", 0.8333, 0.6667, 0.2324], ["Ga", 0.8333, 0.1667, 0.2324], ["N", 0.1667, 0.6667, 0.2468], ["N", 0.3333, 1.0, 0.2468], ["N", 0.1667, 0.1667, 0.2468], ["N", 0.3333, 0.5, 0.2468], ["N", 0.5, 0.8333, 0.2468], ["N", 0.5, 0.3333, 0.2468], ["N", 0.6667, 0.6667, 0.2468], ["N", 0.8333, 1.0, 0.2468], ["N", 0.6667, 0.1667, 0.2468], ["N", 0.8333, 0.5, 0.2468], ["N", 0.0, 0.8333, 0.2468], ["N", 1.0, 0.3333, 0.2468], ["H", 0.3333, 1.0, 0.2696], ["H", 0.1667, 0.1667, 0.2696], ["H", 0.3333, 0.5, 0.2696], ["H", 0.5, 0.8333, 0.2696], ["H", 0.6667, 0.6667, 0.2696], ["H", 0.6667, 0.1667, 0.2696], ["H", 0.8333, 0.5, 0.2696], ["H", 0.0, 0.8333, 0.2696], ["H", 1.0, 0.3333, 0.2696], ["O", 0.8155, 0.1497, 0.668], ["N", 0.0275, 0.8756, 0.7789], ["O", 0.5404, 0.9853, 0.7765], ["O", 0.4943, 0.0212, 0.6706], ["O", 0.5406, 0.974, 0.956], ["N", 0.0711, 0.5619, 0.9014], ["Hf", 0.4881, 0.3468, 0.6971], ["Hf", 0.1842, 0.698, 0.936], ["O", 0.9853, 0.4965, 0.6664], ["Hf", 0.8537, 0.5356, 0.694], ["O", 0.6813, 0.47, 0.7792], ["N", 0.5219, 0.6442, 0.9029], ["Hf", 0.8777, 0.8895, 0.8073], ["O", 0.714, 0.7378, 0.7795], ["N", 0.0216, 0.5526, 0.9606], ["N", 0.8968, 0.6973, 0.727], ["O", 0.2451, 0.8063, 0.786], ["Hf", 0.6526, 0.554, 0.9271], ["O", 0.4932, 0.5226, 0.7296], ["Hf", 0.2088, 0.3207, 0.8137], ["O", 0.1843, 0.8535, 0.6666], ["O", 0.7358, 0.1499, 0.73], ["O", 0.0263, 0.5646, 0.7203], ["Hf", 0.0925, 0.0909, 0.864], ["O", 0.3672, 0.8183, 0.9081], ["Hf", 0.6858, 0.788, 0.8745], ["O", 0.3302, 0.6695, 0.9586], ["La", 0.8269, 0.21, 0.8331], ["O", 0.6622, 0.8353, 0.8276], ["O", 0.5695, 0.5918, 0.8466], ["Hf", 0.1926, 0.6284, 0.8141], ["O", 0.4713, 0.3729, 0.8993], ["O", 0.936, 0.0585, 0.7255], ["O", 0.2621, 0.844, 0.7293], ["O", 0.9044, 0.9264, 0.8551], ["O", 0.6393, 0.7687, 0.9613], ["O", 0.8942, 0.2818, 0.8912], ["O", 0.3945, 0.4372, 0.7886], ["O", 0.6762, 0.9196, 0.9038], ["La", 0.9434, 0.6582, 0.8745], ["Hf", 0.1417, 0.9796, 0.9373], ["Hf", 0.1373, 0.0639, 0.7577], ["O", 0.0529, 0.2418, 0.8473], ["O", 0.8162, 0.237, 0.9559], ["O", 0.3408, 0.2983, 0.8446], ["Hf", 0.9028, 0.414, 0.9305], ["O", 0.7876, 0.7105, 0.897], ["Hf", 0.0858, 0.4232, 0.8758], ["O", 0.3136, 0.0984, 0.7748], ["O", 0.3587, 0.7756, 0.846], ["O", 0.8611, 0.6948, 0.6687], ["O", 0.1444, 0.3431, 0.6682], ["O", 0.2841, 0.2876, 0.7205], ["Hf", 0.9018, 0.1952, 0.7557], ["Hf", 0.5149, 0.9143, 0.8208], ["O", 0.1562, 0.1275, 0.9071], ["Hf", 0.3066, 0.8947, 0.874], ["Hf", 0.2825, 0.4314, 0.7507], ["O", 0.7763, 0.6102, 0.9607], ["Hf", 0.1005, 0.1802, 0.6967], ["O", 0.0061, 0.5913, 0.7854], ["O", 0.1405, 0.7804, 0.8402], ["O", 0.7576, 0.4497, 0.9128], ["O", 0.3207, 0.6428, 0.6702], ["O", 0.3313, 0.1827, 0.6697], ["O", 0.6308, 0.8462, 0.6684], ["Hf", 0.1388, 0.5062, 0.6942], ["O", 0.3029, 0.1521, 0.9571], ["La", 0.6524, 0.1079, 0.9128], ["O", 0.1294, 0.2377, 0.7706], ["La", 0.5741, 0.2098, 0.764], ["O", 0.4932, 0.5121, 0.6706], ["N", 0.4272, 0.0502, 0.826], ["O", 0.2283, 0.3959, 0.8993], ["O", 0.6421, 0.0395, 0.8532], ["N", 0.4135, 0.7061, 0.7918], ["O", 0.9961, 0.4819, 0.839], ["Hf", 0.2971, 0.9923, 0.6964], ["O", 0.6752, 0.3377, 0.8374], ["O", 0.9873, 0.9604, 0.9593], ["O", 0.4632, 0.1697, 0.7179], ["O", 0.8644, 0.0541, 0.7897], ["O", 0.23, 0.0283, 0.8582], ["Hf", 0.7002, 0.6098, 0.7451], ["O", 0.7052, 0.757, 0.7141], ["Hf", 0.4734, 0.2143, 0.8535], ["Hf", 0.6555, 0.0277, 0.6926], ["O", 0.1355, 0.8405, 0.9041], ["O", 0.191, 0.8544, 0.9616], ["O", 0.6775, 0.4373, 0.7212], ["O", 0.3067, 0.6007, 0.7268], ["O", 0.4774, 0.4568, 0.9568], ["Hf", 0.0685, 0.7323, 0.7524], ["O", 0.4566, 0.096, 0.8886], ["O", 0.0732, 0.3366, 0.7238], ["O", 0.1668, 0.326, 0.9596], ["O", 0.8452, 0.6711, 0.8259], ["N", 0.1256, 0.9951, 0.7148], ["Hf", 0.4081, 0.4832, 0.8744], ["O", 0.9883, 0.0126, 0.6672], ["O", 0.8193, 0.2865, 0.7838], ["O", 0.2596, 0.4986, 0.8429], ["O", 0.6655, 0.382, 0.6686], ["Hf", 0.2986, 0.3143, 0.934], ["Hf", 0.4012, 0.8134, 0.7553], ["Hf", 0.8236, 0.4982, 0.809], ["O", 0.163, 0.4573, 0.7883], ["Hf", 0.5007, 0.6775, 0.6972], ["O", 0.1118, 0.0812, 0.8161], ["Hf", 0.542, 0.6377, 0.805], ["Hf", 0.908, 0.8585, 0.7006], ["O", 0.5263, 0.8544, 0.7196], ["Hf", 0.5128, 0.7818, 0.9337], ["Hf", 0.2183, 0.9592, 0.8124]]}, "structure_after_r2scan": {"lattice_angstrom": [[9.567, 5.524, 0.0], [-9.567, 5.524, 0.0], [0.0, 0.0, 44.696]], "sites_fractional": [["Ga", 0.9988, 0.5002, 0.6252], ["Ga", 0.1675, 0.8355, 0.627], ["Ga", 0.9988, 0.0024, 0.6261], ["Ga", 0.1663, 0.3371, 0.6268], ["Ga", 0.3331, 0.6678, 0.6288], ["Ga", 0.3323, 0.1699, 0.628], ["Ga", 0.5001, 0.5028, 0.6288], ["Ga", 0.6647, 0.8381, 0.6275], ["Ga", 0.4982, 0.0042, 0.6282], ["Ga", 0.667, 0.3386, 0.6282], ["Ga", 0.8368, 0.6719, 0.6272], ["Ga", 0.8334, 0.1682, 0.6276], ["N", 0.1679, 0.6678, 0.6133], ["N", 0.3342, 0.0052, 0.6132], ["N", 0.1667, 0.1702, 0.6134], ["N", 0.3347, 0.5027, 0.6135], ["N", 0.4963, 0.8359, 0.6137], ["N", 0.499, 0.3367, 0.6138], ["N", 0.6674, 0.6704, 0.6145], ["N", 0.8314, 0.0007, 0.6127], ["N", 0.6661, 0.1709, 0.6139], ["N", 0.8335, 0.5041, 0.6129], ["N", 0.0016, 0.8371, 0.6127], ["N", 0.9989, 0.3334, 0.6125], ["Ga", 0.1677, 0.6672, 0.5697], ["Ga", 0.334, 0.0011, 0.5698], ["Ga", 0.1672, 0.1673, 0.5696], ["Ga", 0.3339, 0.5006, 0.5699], ["Ga", 0.499, 0.8337, 0.57], ["Ga", 0.4998, 0.3338, 0.5701], ["Ga", 0.6666, 0.6671, 0.5702], ["Ga", 0.8328, 1.0, 0.5694], ["Ga", 0.6664, 0.1673, 0.5701], ["Ga", 0.8329, 0.5003, 0.5694], ["Ga", 0.0004, 0.8337, 0.5694], ["Ga", 0.9997, 0.3327, 0.5692], ["N", 0.0, 0.5, 0.5553], ["N", 0.1667, 0.8333, 0.5553], ["N", 0.0, 0.0, 0.5553], ["N", 0.1667, 0.3333, 0.5553], ["N", 0.3333, 0.6667, 0.5553], ["N", 0.3333, 0.1667, 0.5553], ["N", 0.5, 0.5, 0.5553], ["N", 0.6667, 0.8333, 0.5553], ["N", 0.5, 0.0, 0.5553], ["N", 0.6667, 0.3333, 0.5553], ["N", 0.8333, 0.6667, 0.5553], ["N", 0.8333, 0.1667, 0.5553], ["Ga", 0.0, 0.5, 0.5115], ["Ga", 0.1667, 0.8333, 0.5115], ["Ga", 0.0, 0.0, 0.5115], ["Ga", 0.1667, 0.3333, 0.5115], ["Ga", 0.3333, 0.6667, 0.5115], ["Ga", 0.3333, 0.1667, 0.5115], ["Ga", 0.5, 0.5, 0.5115], ["Ga", 0.6667, 0.8333, 0.5115], ["Ga", 0.5, 0.0, 0.5115], ["Ga", 0.6667, 0.3333, 0.5115], ["Ga", 0.8333, 0.6667, 0.5115], ["Ga", 0.8333, 0.1667, 0.5115], ["N", 0.1667, 0.6667, 0.4972], ["N", 0.3333, 1.0, 0.4972], ["N", 0.1667, 0.1667, 0.4972], ["N", 0.3333, 0.5, 0.4972], ["N", 0.5, 0.8333, 0.4972], ["N", 0.5, 0.3333, 0.4972], ["N", 0.6667, 0.6667, 0.4972], ["N", 0.8333, 1.0, 0.4972], ["N", 0.6667, 0.1667, 0.4972], ["N", 0.8333, 0.5, 0.4972], ["N", 0.0, 0.8333, 0.4972], ["N", 1.0, 0.3333, 0.4972], ["Ga", 0.1667, 0.6667, 0.4534], ["Ga", 0.3333, 1.0, 0.4534], ["Ga", 0.1667, 0.1667, 0.4534], ["Ga", 0.3333, 0.5, 0.4534], ["Ga", 0.5, 0.8333, 0.4534], ["Ga", 0.5, 0.3333, 0.4534], ["Ga", 0.6667, 0.6667, 0.4534], ["Ga", 0.8333, 1.0, 0.4534], ["Ga", 0.6667, 0.1667, 0.4534], ["Ga", 0.8333, 0.5, 0.4534], ["Ga", 0.0, 0.8333, 0.4534], ["Ga", 1.0, 0.3333, 0.4534], ["N", 0.0, 0.5, 0.4391], ["N", 0.1667, 0.8333, 0.4391], ["N", 0.0, 0.0, 0.4391], ["N", 0.1667, 0.3333, 0.4391], ["N", 0.3333, 0.6667, 0.4391], ["N", 0.3333, 0.1667, 0.4391], ["N", 0.5, 0.5, 0.4391], ["N", 0.6667, 0.8333, 0.4391], ["N", 0.5, 0.0, 0.4391], ["N", 0.6667, 0.3333, 0.4391], ["N", 0.8333, 0.6667, 0.4391], ["N", 0.8333, 0.1667, 0.4391], ["Ga", 0.0, 0.5, 0.3953], ["Ga", 0.1667, 0.8333, 0.3953], ["Ga", 0.0, 0.0, 0.3953], ["Ga", 0.1667, 0.3333, 0.3953], ["Ga", 0.3333, 0.6667, 0.3953], ["Ga", 0.3333, 0.1667, 0.3953], ["Ga", 0.5, 0.5, 0.3953], ["Ga", 0.6667, 0.8333, 0.3953], ["Ga", 0.5, 0.0, 0.3953], ["Ga", 0.6667, 0.3333, 0.3953], ["Ga", 0.8333, 0.6667, 0.3953], ["Ga", 0.8333, 0.1667, 0.3953], ["N", 0.1667, 0.6667, 0.381], ["N", 0.3333, 1.0, 0.381], ["N", 0.1667, 0.1667, 0.381], ["N", 0.3333, 0.5, 0.381], ["N", 0.5, 0.8333, 0.381], ["N", 0.5, 0.3333, 0.381], ["N", 0.6667, 0.6667, 0.381], ["N", 0.8333, 1.0, 0.381], ["N", 0.6667, 0.1667, 0.381], ["N", 0.8333, 0.5, 0.381], ["N", 0.0, 0.8333, 0.381], ["N", 1.0, 0.3333, 0.381], ["H", 0.3333, 1.0, 0.3582], ["H", 0.1667, 0.1667, 0.3582], ["H", 0.3333, 0.5, 0.3582], ["H", 0.5, 0.8333, 0.3582], ["H", 0.6667, 0.6667, 0.3582], ["H", 0.6667, 0.1667, 0.3582], ["H", 0.8333, 0.5, 0.3582], ["H", 0.0, 0.8333, 0.3582], ["H", 1.0, 0.3333, 0.3582], ["Ga", 0.0062, 0.5055, 0.0003], ["Ga", 0.1685, 0.8314, 0.0029], ["Ga", 0.996, 0.9937, 0.9993], ["Ga", 0.1644, 0.3294, 0.0006], ["Ga", 0.334, 0.6633, 0.001], ["Ga", 0.3312, 0.1615, 0.0001], ["Ga", 0.5016, 0.5005, 0.9984], ["Ga", 0.6677, 0.8257, 0.0], ["Ga", 0.5058, 0.9923, 0.9968], ["Ga", 0.6696, 0.3349, 0.0062], ["Ga", 0.8269, 0.656, 0.9995], ["Ga", 0.8326, 0.1778, 0.9957], ["N", 0.1728, 0.6686, 0.0163], ["N", 0.3415, 0.0007, 0.0137], ["N", 0.1645, 0.1603, 0.0145], ["N", 0.334, 0.4965, 0.0142], ["N", 0.5022, 0.8294, 0.0145], ["N", 0.4985, 0.3307, 0.0135], ["N", 0.6655, 0.6603, 0.0158], ["N", 0.8318, 0.0046, 0.0112], ["N", 0.6643, 0.1637, 0.0136], ["N", 0.8368, 0.4972, 0.0162], ["N", 0.9955, 0.8254, 0.0141], ["N", 0.9993, 0.3334, 0.0138], ["Ga", 0.1677, 0.6667, 0.0589], ["Ga", 0.3358, 0.0007, 0.0576], ["Ga", 0.1659, 0.1656, 0.0579], ["Ga", 0.3337, 0.4999, 0.0577], ["Ga", 0.5001, 0.8329, 0.0577], ["Ga", 0.4986, 0.3335, 0.0582], ["Ga", 0.6664, 0.6657, 0.0583], ["Ga", 0.8331, 0.0013, 0.0565], ["Ga", 0.6664, 0.1643, 0.0579], ["Ga", 0.8352, 0.5014, 0.0591], ["Ga", 0.9987, 0.832, 0.0578], ["Ga", 0.9993, 0.333, 0.0574], ["N", 0.0, 0.5, 0.0724], ["N", 0.1667, 0.8333, 0.0724], ["N", 0.0, 0.0, 0.0724], ["N", 0.1667, 0.3333, 0.0724], ["N", 0.3333, 0.6667, 0.0724], ["N", 0.3333, 0.1667, 0.0724], ["N", 0.5, 0.5, 0.0724], ["N", 0.6667, 0.8333, 0.0724], ["N", 0.5, 0.0, 0.0724], ["N", 0.6667, 0.3333, 0.0724], ["N", 0.8333, 0.6667, 0.0724], ["N", 0.8333, 0.1667, 0.0724], ["Ga", 0.0, 0.5, 0.1162], ["Ga", 0.1667, 0.8333, 0.1162], ["Ga", 0.0, 0.0, 0.1162], ["Ga", 0.1667, 0.3333, 0.1162], ["Ga", 0.3333, 0.6667, 0.1162], ["Ga", 0.3333, 0.1667, 0.1162], ["Ga", 0.5, 0.5, 0.1162], ["Ga", 0.6667, 0.8333, 0.1162], ["Ga", 0.5, 0.0, 0.1162], ["Ga", 0.6667, 0.3333, 0.1162], ["Ga", 0.8333, 0.6667, 0.1162], ["Ga", 0.8333, 0.1667, 0.1162], ["N", 0.1667, 0.6667, 0.1305], ["N", 0.3333, 1.0, 0.1305], ["N", 0.1667, 0.1667, 0.1305], ["N", 0.3333, 0.5, 0.1305], ["N", 0.5, 0.8333, 0.1305], ["N", 0.5, 0.3333, 0.1305], ["N", 0.6667, 0.6667, 0.1305], ["N", 0.8333, 1.0, 0.1305], ["N", 0.6667, 0.1667, 0.1305], ["N", 0.8333, 0.5, 0.1305], ["N", 0.0, 0.8333, 0.1305], ["N", 1.0, 0.3333, 0.1305], ["Ga", 0.1667, 0.6667, 0.1743], ["Ga", 0.3333, 1.0, 0.1743], ["Ga", 0.1667, 0.1667, 0.1743], ["Ga", 0.3333, 0.5, 0.1743], ["Ga", 0.5, 0.8333, 0.1743], ["Ga", 0.5, 0.3333, 0.1743], ["Ga", 0.6667, 0.6667, 0.1743], ["Ga", 0.8333, 1.0, 0.1743], ["Ga", 0.6667, 0.1667, 0.1743], ["Ga", 0.8333, 0.5, 0.1743], ["Ga", 0.0, 0.8333, 0.1743], ["Ga", 1.0, 0.3333, 0.1743], ["N", 0.0, 0.5, 0.1886], ["N", 0.1667, 0.8333, 0.1886], ["N", 0.0, 0.0, 0.1886], ["N", 0.1667, 0.3333, 0.1886], ["N", 0.3333, 0.6667, 0.1886], ["N", 0.3333, 0.1667, 0.1886], ["N", 0.5, 0.5, 0.1886], ["N", 0.6667, 0.8333, 0.1886], ["N", 0.5, 0.0, 0.1886], ["N", 0.6667, 0.3333, 0.1886], ["N", 0.8333, 0.6667, 0.1886], ["N", 0.8333, 0.1667, 0.1886], ["Ga", 0.0, 0.5, 0.2324], ["Ga", 0.1667, 0.8333, 0.2324], ["Ga", 0.0, 0.0, 0.2324], ["Ga", 0.1667, 0.3333, 0.2324], ["Ga", 0.3333, 0.6667, 0.2324], ["Ga", 0.3333, 0.1667, 0.2324], ["Ga", 0.5, 0.5, 0.2324], ["Ga", 0.6667, 0.8333, 0.2324], ["Ga", 0.5, 0.0, 0.2324], ["Ga", 0.6667, 0.3333, 0.2324], ["Ga", 0.8333, 0.6667, 0.2324], ["Ga", 0.8333, 0.1667, 0.2324], ["N", 0.1667, 0.6667, 0.2468], ["N", 0.3333, 1.0, 0.2468], ["N", 0.1667, 0.1667, 0.2468], ["N", 0.3333, 0.5, 0.2468], ["N", 0.5, 0.8333, 0.2468], ["N", 0.5, 0.3333, 0.2468], ["N", 0.6667, 0.6667, 0.2468], ["N", 0.8333, 1.0, 0.2468], ["N", 0.6667, 0.1667, 0.2468], ["N", 0.8333, 0.5, 0.2468], ["N", 0.0, 0.8333, 0.2468], ["N", 1.0, 0.3333, 0.2468], ["H", 0.3333, 1.0, 0.2696], ["H", 0.1667, 0.1667, 0.2696], ["H", 0.3333, 0.5, 0.2696], ["H", 0.5, 0.8333, 0.2696], ["H", 0.6667, 0.6667, 0.2696], ["H", 0.6667, 0.1667, 0.2696], ["H", 0.8333, 0.5, 0.2696], ["H", 0.0, 0.8333, 0.2696], ["H", 1.0, 0.3333, 0.2696], ["O", 0.8201, 0.1486, 0.6679], ["N", 0.0423, 0.8699, 0.7792], ["O", 0.5514, 0.9814, 0.7768], ["O", 0.4987, 0.015, 0.6705], ["O", 0.5518, 0.9746, 0.9573], ["N", 0.0755, 0.5622, 0.9015], ["Hf", 0.4971, 0.342, 0.6971], ["Hf", 0.1911, 0.7007, 0.9355], ["O", 0.9946, 0.4929, 0.6666], ["Hf", 0.8627, 0.5304, 0.6942], ["O", 0.6935, 0.4669, 0.7792], ["N", 0.5269, 0.6465, 0.9027], ["Hf", 0.8898, 0.8853, 0.8077], ["O", 0.7297, 0.7343, 0.7795], ["N", 0.0295, 0.5571, 0.9605], ["N", 0.9081, 0.6921, 0.727], ["O", 0.2586, 0.7998, 0.7862], ["Hf", 0.6516, 0.5525, 0.9271], ["O", 0.5042, 0.5234, 0.7305], ["Hf", 0.2177, 0.3177, 0.814], ["O", 0.1866, 0.8486, 0.667], ["O", 0.7466, 0.1439, 0.73], ["O", 0.0336, 0.5564, 0.7208], ["Hf", 0.1057, 0.0886, 0.8635], ["O", 0.38, 0.823, 0.9088], ["Hf", 0.6942, 0.7903, 0.8755], ["O", 0.3356, 0.6715, 0.959], ["La", 0.8348, 0.2026, 0.8325], ["O", 0.6782, 0.8302, 0.8276], ["O", 0.5767, 0.5871, 0.8475], ["Hf", 0.2046, 0.6236, 0.8148], ["O", 0.4772, 0.379, 0.9019], ["O", 0.9534, 0.057, 0.7261], ["O", 0.2744, 0.8392, 0.7295], ["O", 0.9195, 0.9187, 0.8559], ["O", 0.6454, 0.7614, 0.9616], ["O", 0.8993, 0.2809, 0.8932], ["O", 0.4048, 0.4323, 0.7898], ["O", 0.6898, 0.9188, 0.9063], ["La", 0.9495, 0.6623, 0.8744], ["Hf", 0.1507, 0.9805, 0.9371], ["Hf", 0.1485, 0.0605, 0.7583], ["O", 0.0593, 0.2363, 0.848], ["O", 0.8151, 0.2449, 0.9571], ["O", 0.3445, 0.2917, 0.8461], ["Hf", 0.9047, 0.4193, 0.9305], ["O", 0.7939, 0.7135, 0.8992], ["Hf", 0.0878, 0.42, 0.8765], ["O", 0.3258, 0.0948, 0.7754], ["O", 0.3735, 0.7698, 0.8469], ["O", 0.867, 0.6878, 0.6688], ["O", 0.1535, 0.3399, 0.6684], ["O", 0.2975, 0.2842, 0.7218], ["Hf", 0.9151, 0.1906, 0.7552], ["Hf", 0.5266, 0.9052, 0.8207], ["O", 0.1652, 0.1273, 0.9067], ["Hf", 0.3208, 0.8938, 0.8734], ["Hf", 0.2949, 0.4294, 0.7513], ["O", 0.7605, 0.5753, 0.9632], ["Hf", 0.117, 0.177, 0.6967], ["O", 0.0194, 0.5883, 0.7857], ["O", 0.1544, 0.7756, 0.8406], ["O", 0.7631, 0.4558, 0.9113], ["O", 0.3299, 0.6411, 0.6705], ["O", 0.3324, 0.18, 0.6701], ["O", 0.64, 0.8439, 0.6685], ["Hf", 0.1486, 0.5021, 0.6946], ["O", 0.3078, 0.1523, 0.9577], ["La", 0.6622, 0.1049, 0.9132], ["O", 0.1416, 0.2356, 0.7712], ["La", 0.59, 0.2079, 0.7626], ["O", 0.5011, 0.5084, 0.6709], ["N", 0.4378, 0.0378, 0.8271], ["O", 0.2342, 0.3998, 0.9004], ["O", 0.6555, 0.0269, 0.8542], ["N", 0.4293, 0.702, 0.7927], ["O", 0.001, 0.4756, 0.8393], ["Hf", 0.305, 0.9842, 0.6968], ["O", 0.6836, 0.3269, 0.8363], ["O", 0.995, 0.9579, 0.9591], ["O", 0.4737, 0.1642, 0.7171], ["O", 0.8771, 0.0503, 0.7895], ["O", 0.2432, 0.0258, 0.8573], ["Hf", 0.7119, 0.607, 0.7449], ["O", 0.7176, 0.7541, 0.7139], ["Hf", 0.4817, 0.2073, 0.8522], ["Hf", 0.6618, 0.0238, 0.6923], ["O", 0.1476, 0.8426, 0.9041], ["O", 0.1993, 0.8568, 0.9619], ["O", 0.6854, 0.4324, 0.7213], ["O", 0.3172, 0.5977, 0.7272], ["O", 0.472, 0.4595, 0.9574], ["Hf", 0.0811, 0.7263, 0.7524], ["O", 0.4701, 0.0991, 0.8883], ["O", 0.0865, 0.3336, 0.7242], ["O", 0.1631, 0.3186, 0.9602], ["O", 0.8556, 0.6636, 0.8259], ["N", 0.1373, 0.9922, 0.7152], ["Hf", 0.4128, 0.4819, 0.8748], ["O", 0.9976, 0.0097, 0.6674], ["O", 0.8325, 0.2837, 0.7835], ["O", 0.2626, 0.4929, 0.8436], ["O", 0.6716, 0.3764, 0.6686], ["Hf", 0.299, 0.3144, 0.9345], ["Hf", 0.4144, 0.8083, 0.7559], ["Hf", 0.8366, 0.4915, 0.8086], ["O", 0.1754, 0.4555, 0.7885], ["Hf", 0.5117, 0.6749, 0.6976], ["O", 0.1199, 0.0747, 0.8159], ["Hf", 0.5582, 0.6313, 0.8053], ["Hf", 0.9212, 0.8544, 0.7006], ["O", 0.5403, 0.8517, 0.7202], ["Hf", 0.5193, 0.7806, 0.9344], ["Hf", 0.2285, 0.9516, 0.812]]}, "definitions": "The barrier for holes is the channel's valence edge less the insulator's, and that for electrons is the insulator's conduction edge less the channel's. By our own rule, the glass's valence edge passes over one filled level for every 20 anions, which in oxides usually puts it 0.2 to 0.7 eV under the highest, and with nitrogen can put it further. Its conduction edge passes over up to as many empty levels that are spread over fewer than ten atoms.", "run_times": ["r²SCAN and HSE06 on the channel's crystal (4 atoms): 11 s on 16 vCPUs (Intel Xeon).", "melt, quench and vibrations of the glass with PET-MAD, 6 runs (100 atoms): 1,601 to 2,308 s each on 4 vCPUs (AMD EPYC).", "r²SCAN relaxation of the glass in the DFT code, 6 runs (100 atoms): 247 to 992 s each on 16 vCPUs (Intel Xeon).", "levels of the glass in the DFT code, once with HSE06 and twice with dielectric-dependent PBE0, 6 runs (100 atoms): 444 to 2,434 s each on 16 vCPUs (AMD EPYC, Intel Xeon).", "melt and quench of the insulator on the channel with PET-MAD, 10 runs (282 atoms): 756 to 1,665 s each on 16 vCPUs (AMD EPYC, Intel Xeon).", "r²SCAN relaxation of the stack in the DFT code, 10 runs (372 atoms): 411 to 921 s each on 16 vCPUs (AMD EPYC, Intel Xeon)."]}